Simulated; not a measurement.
{"formula": "Sr7CaMn2Fe6O24", "space_group": "Amm2", "property": "Bader charges", "method": {"name": "r²SCAN+U (U = 1.7 eV on Mn and 2.5 eV on Fe), with Bader's analysis of the density", "program": "our DFT code", "known_error": "In our tests on over 100 crystals, our DFT code's and VASP's mean charges of an element differed by 0.01 e in the median, and by about 0.3 e at most, in perchlorates, where our DFT code's match a calculation with all the electrons."}, "notes": ["Sites are numbered by element in the order of the structure's list, and are given only where an element's atoms differ by 0.05 e or more.", "A Bader charge is not an oxidation state: in a salt it's usually smaller, and in an alloy it also counts how the atoms share the space.", "Our own script averages the atoms' charges, and gives any maximum of the density on a bond between two like atoms of a non-metal or metalloid to those atoms.", "Electrons between the atoms, as in an electride, count as an atom's unless the density has a maximum there.", "The remaining notes are on the crystal's structure and ground state.", "r²SCAN+U can choose the wrong magnetic order, or give one to a crystal that really has none."], "caution": "The crystal's structure or ground state is in some doubt; see the notes after the results.", "values": {"mean_charges_e": {"Sr": 1.63, "Ca": 1.64, "Mn": 1.98, "Fe": 1.97, "O": -1.2}, "charges_of_unlike_sites_e": {"O1": -1.23, "O2": -1.18, "O3": -1.22, "O4": -1.17, "O5": -1.2, "O6": -1.19, "O7": -1.22, "O8": -1.2, "O9": -1.21, "O10": -1.19}, "mean_basin_volumes_Å3": {"Sr": 14.9, "Ca": 11.8, "Mn": 6.7, "Fe": 6.6, "O": 11.7}}, "structure": {"cell": {"a": 7.639, "b": 10.85, "c": 10.873}, "sites": [["Sr", "2a", 0, 0, 0], ["Sr", "2a", 0, 0, 0.4992], ["Sr", "2b", 0.5, 0, -0.001], ["Sr", "4d", 0, 0.2484, 0.2498], ["Sr", "4e", 0.5, 0.2489, 0.2499], ["Ca", "2b", 0.5, 0, 0.4986], ["Mn", "4c", 0.2509, 0, 0.2505], ["Fe", "4c", 0.2509, 0, 0.7488], ["Fe", "8f", 0.2508, 0.2491, 0.4996], ["O", "2a", 0, 0, 0.237], ["O", "2a", 0, 0, 0.7424], ["O", "2b", 0.5, 0, 0.2706], ["O", "2b", 0.5, 0, 0.7558], ["O", "4d", 0, 0.2522, 0.509], ["O", "4e", 0.5, 0.2439, 0.4907], ["O", "8f", 0.2636, 0.1245, 0.1255], ["O", "8f", 0.2445, 0.1246, 0.8734], ["O", "8f", 0.2383, 0.124, 0.3747], ["O", "8f", 0.26, 0.1224, 0.6237]], "relaxed_in": "r²SCAN+U (U = 1.7 eV on Mn and 2.5 eV on Fe)", "starting_structure": "a calculated one from the Materials Project"}, "ground_state": {"method": "r²SCAN+U", "program": "our DFT code", "energy_above_hull_meV_per_atom": 19, "magnetic_order": "ferromagnetic"}, "notes_on_the_results": {"notes": ["The remaining notes are on the crystal's structure and ground state.", "The crystal comes out as a metal with its U, which suits insulators: a U favours moments, and an order of charges or orbitals that would open a gap can be missed."]}, "run_times": {"this_property": ["Our DFT code, r²SCAN+U single point with Bader charges (40 atoms, 200 k-points, spin-polarised): 4.0 min on 16 vCPUs (AMD EPYC)."]}}